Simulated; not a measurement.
{"formula": "LaPdBi", "space_group": "F-43m", "property": "point defect", "of": {"defect": "Te on Bi's site"}, "method": {"name": "HSE06 supercell at one k-point, with the atoms held where r²SCAN+rVV10 left them after a search in PBEsol, and corrected for its size", "program": "VASP 6.6.1, with our DFT code for the band gap and the permittivities, and pydefect 0.10.1 for the correction"}, "notes": ["Charges from +1 to −1 were calculated, in a supercell of 48 atoms whose images lie 11.9 Å apart. There, at one mean-value k-point, away from Γ, VASP relaxed ten defect structures with PBEsol, and then, with r²SCAN+rVV10, the best at each charge that the defect held. A relaxation stops, often at its first step in the second functional, once it is predicted to gain under 4 meV more in the first or 8 meV in the second, and that gain is counted. One that runs out of steps may have up to 50 meV left. The size correction (after Kumagai and Oba) uses a static permittivity of 21.", "Only the nearest neighbours are listed, so longer bonds may be left out.", "A shallow level's depth isn't the hybrid's own, since the model takes its mass and permittivity from the study in r²SCAN.", "The remaining notes are on the crystal's structure and ground state.", "The ground state's two gaps alone don't show whether spin–orbit coupling has inverted the bands.", "Without spin–orbit coupling, the gap in r²SCAN+rVV10 of a compound of Pb, Bi or Po can be far wider than the real one, as it is in PbTe and Bi₂Te₃.", "With spin–orbit coupling a gap in r²SCAN+rVV10 is usually too narrow, unless the bands are inverted, so it needn't be nearer the real one than the gap without."], "caution": "Some of these results are doubtful; see the notes after them.", "structure": {"cell": {"a": 6.888}, "sites": [["La", "4a", 0, 0, 0], ["Pd", "4c", 0.25, 0.25, 0.25], ["Bi", "4b", 0.5, 0.5, 0.5]], "relaxed_in": "r²SCAN+rVV10", "starting_structure": "a calculated one from the Materials Project"}, "values": {"host_band_gap_eV": 0.48, "stable_charges": [1, 0], "transition_levels": [{"charges": "+1/0", "above_valence_band_eV": 0.46, "below_conduction_band_eV": 0.01, "kind": "shallow donor"}]}, "ground_state": {"method": "r²SCAN+rVV10", "program": "our DFT code", "energy_above_hull_meV_per_atom": 0, "magnetic_order": "none"}, "notes_on_the_results": {"notes": ["VASP then ran HSE06 on two of the defect's structures and on the perfect cell, with the atoms held. Those are the states that were stable in r²SCAN or might become so, and the hybrid hasn't tested any other charge. The valence-band top is the perfect cell's highest level, moved by r²SCAN's step from its k-point to the true top, and the gap of 0.5 eV is HSE06's by our DFT code. These values leave out spin–orbit coupling, which narrows the ground state's gap by 0.19 eV.", "As the Fermi level rises through the gap, the defect's charge goes from +1 to 0. (+1/0) is shallow: no deeper state of its electron was found, and a hydrogen-like model with a calculated band mass of 0.43 free-electron masses binds it by roughly 0.013 eV. No negative state was found to be stable in the gap.", "Counting from the valence-band top, the study from r²SCAN+rVV10's energies, in the same gap, has (+1/0) shallow, about 0.013 eV from the conduction-band bottom by a hydrogen-like model.", "At a charge of +1, it has 4 Pd at 2.99 Å and 6 La at 3.45 Å, where Bi had 4 Pd at 2.98 Å and 6 La at 3.44 Å.", "In HSE06 some of the charge is in a band at a charge of 0, so that state is left out.", "Much of the conduction-band bottom lies on La, whose 4f levels r²SCAN+rVV10 misplaces, so the defect's levels are less sure than usual. This method can miss carriers that trap themselves on low-spin Co in its oxides, so it may miss one on Pd here, and a shallow level may in truth be deep. At a charge of −1 the extra electrons spread widely from each of the search's usual starting structures that settled in PBEsol, whose conduction band lies too low. So four distorted starting structures were relaxed again at a k-point where that band lies 0.49 eV higher. None gave a settled structure with those electrons localised in the gap. A DX centre isn't ruled out.", "These further numbers aren't settled. A state at a charge of 0 isn't counted, since some of the charge is in a band. If it is counted, then by HSE06's own states, at +1 and 0, (+1/0) lies 0.12 eV below the conduction-band bottom. The energy of so spread an electron depends on the cell. At its one k-point, the perfect crystal's lowest empty level lies 0.09 eV above the conduction-band bottom, and the electron gains up to 0.10 eV by exchange with itself."], "on_the_method": {"known_error": "Twenty donors' levels were 0.13 eV from measured ones on average, but the eight deeper than 0.1 eV were 0.3 off and the worst 1.2."}}, "run_times": {"this_property": ["Our DFT code, r²SCAN single point, 2 runs (3 atoms): 5 s (5×5×5 k-mesh) and 5 s (8×8×8 k-mesh) on 4 vCPUs (AMD EPYC).", "Our DFT code, r²SCAN single point with band energies, 2 runs (3 atoms, 7×7×7 k-mesh): 4 s (bands at 8 k-points) and 7 s (bands at 69 k-points) on 4 vCPUs (AMD EPYC).", "Our DFT code, HSE06 single point with band energies (3 atoms, 6×6×6 k-mesh, bands at 1 k-point): 10 s on 16 vCPUs (AMD EPYC).", "Our DFT code, r²SCAN single point with band energies (3 atoms, 6×6×6 k-mesh, bands at 4 k-points): 3 s on 4 vCPUs (Intel Xeon).", "Our DFT code, r²SCAN DFPT Γ-point phonons, permittivity and Born charges with their ground state (3 atoms, 8×8×8 k-mesh, 12×12×12 k-mesh for the density and further k-points of its own for the field's response): 52 s on 4 vCPUs (Intel Xeon).", "pydefect, finite-size charge corrections, 10 runs: 2 to 3 s each on 4 vCPUs (AMD EPYC), summing to 24 s.", "Its runs, timed or not, include those on the perfect crystal, and the semilocal search for the defect's structures."]}}